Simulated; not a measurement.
{"formula": "La3RhCu2In3", "space_group": "P-62m", "property": "optical response and colour of a metal", "method": {"name": "r²SCAN", "program": "dft", "known_error": "In our tests on 21 metals, its reflectance near 633 nm missed the measured one by 4 percentage points in the median, but by 19 to 28 in copper, TiN and AuAl₂, and in an earlier test by 38 in VN."}, "notes": ["The spectrum is that of independent particles, without local fields or spin–orbit coupling. The free electrons' damping isn't calculated, but taken as 0.1 eV. The transitions between bands are smeared by 0.1 eV, and their lifetimes, which would smooth peaks and dips, are left out.", "A reflectance is a flat surface's at normal incidence, and the colour is that of its mirror reflection in daylight. They and ε are means over polarisations. The film is free-standing and has that mean ε, and the sunlight is AM1.5G. The sphere is far smaller than the wavelength, and a value for a range is a mean over photon energy.", "r²SCAN puts the filled d bands of Cu too high, so any transitions from them begin too low, in a true metal by some tenths of an eV. r²SCAN misplaces the f levels of La, so the transitions from or to them are unreliable.", "The lowest plasmon is taken as the first energy at which ε₁ rises through zero with an ε₂ under 2, or under 5 if that zero is sharp. The strongest peak of energy loss can lie far higher. Over 8 eV ε₁ often grazes zero, so the plasmon can be many eV wide, and another zero could have counted. Its energy hasn't been tested against measurement."], "structure": {"cell": {"a": 7.445, "c": 4.407}, "sites": [["La", "3f", 0.4096, 0, 0], ["Rh", "1a", 0, 0, 0], ["Cu", "2d", "1/3", "2/3", 0.5], ["In", "3g", 0.7579, 0, 0.5]], "relaxed_in": "r²SCAN", "starting_structure": "a calculated one from the Open Quantum Materials Database"}, "values": {"unscreened_plasma_energy_of_free_electrons_eV": 3.35, "least_unscreened_plasma_energy_over_polarisations_eV": 3.27, "polarisation_of_plasmon_and_onset": "none, as they are those of the mean ε", "lowest_plasmon_eV": 12.19, "interband_onset_eV": null, "reflectance_percent": {"450 nm": 54, "550 nm": 53, "633 nm": 55, "650 nm": 54}, "permittivity_at_633_nm": {"ε1": 0.23, "ε2": 22}, "interband_ε2": {"0.5 eV": 66, "0.75 eV": 49, "1 eV": 31, "1.25 eV": 17, "1.5 eV": 20, "2 eV": 21, "3 eV": 11, "5 eV": 6.7}, "colour_CIELAB": {"L*": 78, "a*": 1, "b*": 0, "C*": 1}, "sunlight_absorbed_by_an_opaque_piece_percent": 43, "daylight_through_a_10_nm_film_percent": 24, "width_of_hyperbolic_range_eV": 0.0, "absorption_of_a_small_sphere_in_water_um2_per_um3": {"400 to 700 nm": 17, "700 to 1350 nm": 6.3}, "mean_interband_ε2_from_800_to_2500_nm": 34}, "ground_state": {"method": "r²SCAN", "program": "dft", "energy_above_hull_meV_per_atom": 42, "magnetic_order": "none"}, "notes_on_the_results": {"notes": ["The free electrons' plasma energy is 3.35 eV (3.3 across c and 3.5 along c). The mean ε₁ first rises through zero at 1.36 eV, but with an ε₂ of 18 that is too damped to count as a plasmon. The lowest zero that is sharp, or has little loss, is the plasmon at 12.19 eV.", "The mean ε₂ of the transitions between bands is already over 1 at 0.3 eV, the lowest energy that is looked at, so no onset is given. A clear window, in which it stays under 1 just above the plasmon, is looked for only where the plasmon lies under 5 eV.", "At 633 nm, depending on the polarisation, it reflects 54% across c and 57% along c, a contrast of 3 points.", "The absorption of a small sphere of it in water has no strong, clear peak between 0.5 and 5 eV, but rises to 77 μm² per μm³ by 5 eV. The sphere's plasmon needs ε₁ near −3.5 and a small ε₂.", "From 3.58 eV to 4.02 eV, ε₁ is negative for one polarisation and positive for another, and that is the widest of several such stretches. But to count as hyperbolic it has to be larger in size than ε₂ in both, and no such range is 0.05 eV wide. Within that stretch it comes nearest at 3.76 eV, where ε is −3.2 + 9.1i across c and 1.6 + 10i along c."]}, "run_times": {"this_property": ["r²SCAN single point with independent-particle optics (9 atoms, 360 k-points, 101 empty bands): 36 min on 4 vCPUs (AMD EPYC)."]}}